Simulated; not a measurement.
{"formula": "KMgF3", "space_group": "Pm-3m", "property": "point defect", "of": {"defect": "Li on Mg's site"}, "method": {"name": "r²SCAN supercell at one k-point, searched from several starting structures in PBEsol, relaxed in VASP, given its energies by single points in our DFT code, corrected for its size, and set against HSE06's band edges", "program": "VASP 6.6.1 for the supercells' structures, with our DFT code for their energies, our DFT code for the band edges and the permittivity, and pydefect 0.10.1 for the correction", "known_error": "Twenty-four acceptors' levels were 0.26 eV from measured ones on average, and mostly too deep, and localised holes were up to 0.8 eV too deep; formation energies were 0.5 eV off for Schottky and Frenkel pairs, nearly all in halides, and a like calculation of neutral oxygen vacancies was 0.8 eV off. All those tests but the oxygen vacancies' had VASP's energies for the supercells, and not our DFT code's. The cells weren't relaxed again in our DFT code, which would usually change the energies only slightly. A capture's relaxation and emission peak are more sensitive to that."}, "notes": ["Charges from +1 to −1 were calculated, in a supercell of 60 atoms whose images lie 9.8 Å apart. There, at one mean-value k-point, away from Γ, VASP relaxed nine defect structures with PBEsol, and then, with r²SCAN, the best at each charge that the defect held. A relaxation stops, often at its first step in the second functional, once it is predicted to gain under 4 meV more in the first or 8 meV in the second, and that gain is counted. One that runs out of steps may have up to 50 meV left. The size correction (after Kumagai and Oba) uses a static permittivity of 6.2.", "The remaining notes are on the crystal's structure and ground state.", "The gap of a halide in r²SCAN is typically 25 to 35% too narrow, by our tests."], "caution": "Some of these results are doubtful; see the notes after them.", "structure": {"cell": {"a": 3.981}, "sites": [["K", "1a", 0, 0, 0], ["Mg", "1b", 0.5, 0.5, 0.5], ["F", "3c", 0, 0.5, 0.5]], "relaxed_in": "r²SCAN", "starting_structure": "a measured one from the Crystallography Open Database"}, "values": {"host_band_gap_eV": 9.61, "stable_charges": [0, -1], "further_charges_may_be_stable": true, "transition_levels": [{"charges": "0/-1", "above_valence_band_eV": 2.59, "below_conduction_band_eV": 7.02, "kind": "hole localised at the defect"}], "formation_energy_with_fermi_level_at_valence_band_top_eV": {"0": 0.5, "-1": 3.1}, "formation_energy_with_fermi_level_in_mid_gap_eV": -1.71, "growth_for_these_energies": {"favours_the_defect": "most", "chemical_potentials_from_elements_at_0_K_eV": {"Li": -5.25, "Mg": -9.81}, "in_equilibrium_with": ["F₂ gas at 1000 K and 1 bar", "solid LiF from the Materials Project", "solid K₃Mg₂F₇ (structure by analogy)"]}, "unpaired_electrons": {"0": 1, "-1": 0}, "capture_of_a_carrier": {"charge_before": 0, "captures": "electron", "zero_phonon_line_eV": 7.02, "relaxation_energy_eV": 1.84, "mean_phonon_energy_meV": 47, "huang_rhys_factor": 39.5, "classical_barrier_to_nonradiative_capture_eV": 3.62, "emission_peak_if_radiative_eV": 5.17, "emission_width_at_300_K_eV": 0.82}}, "ground_state": {"method": "r²SCAN", "program": "our DFT code", "energy_above_hull_meV_per_atom": 0, "magnetic_order": "none"}, "notes_on_the_results": {"notes": ["Aligned by the mean electrostatic potential, HSE06's valence-band top lies 1.09 eV below r²SCAN's, and its conduction-band bottom 0.22 eV above r²SCAN's, whose gap is 8.30 eV with the supercell's settings. Unless it is said below, a deep level stays put while those edges move, so its depth changes by that edge's shift.", "The formation energies and levels are from single points in our DFT code with r²SCAN, at the same k-point, on the structures that VASP relaxed: the perfect cell's and the defect's at charges of +1, 0 and −1, and also as the trapped hole distorts it. The elements' energies are our DFT code's too, as the chemical potentials are. The structures, the spins, the orbitals that decide which states count and the relaxation that follows a capture are VASP's. So are r²SCAN's own gap and band edges above, and the energy by which the perfect crystal traps a carrier, which therefore compares only roughly with the energies here.", "At the level (0/−1) the hole is localised on a single F (one with 4 K, 1 Li and 1 Mg neighbours). Its energy is taken from the orbital that it empties, in the distorted cell with that orbital filled, since r²SCAN would spread it out, and moves with the valence-band top from r²SCAN to HSE06. It isn't known whether the defect can turn positive, since no starting structure put a second hole into the first one's distortion.", "At a charge of −1, it has 6 F at 2.03 to 2.09 Å, where Mg had 6 F at 1.99 Å. At a charge of 0 the defect has the localised hole. 88% of its orbital is on one F. The F's bond to Mg, of 1.94 Å, lengthens by 0.27 Å, its bond to Li, of 2.04 Å, lengthens by 0.11 Å, and its 4 bonds to K, of 2.73 Å, lengthen by 0.16 Å.", "At a charge of 0 the defect can capture an electron from the conduction-band bottom, which frees 7.02 eV. The atoms then move, by 3.0 amu^½ Å in mass-weighted distance, and give 1.84 eV to phonons, so the emission peaks at 5.17 eV. Of that relaxation, 0.70 eV is the correction for the cell's size, mostly for the ions' polarisation beyond it. The motion and its forces are only those within the cell. By the forces that set off that motion, the phonons' mean energy is 47 meV, and so the Huang–Rhys factor is 39. That makes the band 0.69 eV wide at half its height in the cold, and 0.82 eV at 300 K. The two states' parabolas cross 3.6 eV up, which is the classical barrier to capture without light. Any error in HSE06's gap passes into these energies. Stiff modes rule the phonons' mean energy, so the Huang–Rhys factor is a lower bound. In our tests in GaN, this method's emission peaks were 0.15 to 0.9 eV too low.", "By this method a hole also traps itself in the perfect crystal, by 1.33 eV, so no more than the rest of its depth binds it to the defect.", "F₂ is taken as no richer than at 1000 K and 1 bar, and all else is at 0 K. With the Fermi level less than 6.51 eV below the conduction-band bottom its energy is below zero, so it would form until it had pushed the Fermi level back.", "Only the nearest neighbours are listed, so longer bonds may be left out. HSE06 often makes so wide a gap too narrow, by a few tenths of an eV or, in the widest, by over 2 eV, so levels may lie further from one edge or both than is given, and one just inside the true gap may be missed. The edges' error also passes into the formation energies of charged states, and of those with a shallow or localised carrier."]}, "run_times": {"this_property": ["Our DFT code, r²SCAN single point (5 atoms, 128 k-points): 5 s on 4 vCPUs (AMD EPYC).", "Our DFT code, HSE06 single point with band energies (5 atoms, 5×5×5 k-mesh, bands at 1 k-point): 14 s on 16 vCPUs (AMD EPYC).", "Our DFT code, r²SCAN single point with band energies (5 atoms, 250 k-points, bands at 4 k-points): 5 s on 4 vCPUs (AMD EPYC).", "Our DFT code, r²SCAN DFPT Γ-point phonons, permittivity and Born charges with their ground state (5 atoms, 128 k-points, further k-points of its own for the field's response): 13 s on 4 vCPUs (AMD EPYC).", "pydefect, finite-size charge corrections, 17 runs: 2 to 4 s each on 4 vCPUs, summing to 45 s.", "Our DFT code, r²SCAN single point, 5 runs (60 atoms, 1 k-point): from 11 s to 64 s (spin-polarised) on 4 vCPUs (Intel Xeon), summing to 2.9 min.", "Our DFT code, r²SCAN single point with band energies (5 atoms, 250 k-points, bands at 22 k-points): 6 s on 4 vCPUs (Intel Xeon).", "Its runs, timed or not, include those on the perfect crystal, and any on an element, but not those behind its hull of competing phases."]}}